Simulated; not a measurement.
{"formula": "LiSrAlF6", "space_group": "P-31c", "property": "relaxed structure and ground state", "method": {"name": "r²SCAN+rVV10", "program": "dft", "in_general": "The crystal is relaxed with density functional theory in a plane-wave PAW code, using r²SCAN+rVV10, with spin. That is r²SCAN, a meta-GGA functional, with the nonlocal rVV10 term for dispersion forces. DFT starts from a learned potential's guess (PET-MAD or PET-OMat) where that lies near the starting structure, and from the starting structure too where the guess goes far. A few collinear magnetic orders are tried wherever a moment survives, and the relaxation keeps the starting symmetry unless such an order lowers it. All this is at 0 K, for perfectly ordered crystals, without zero-point energy, spin–orbit coupling or a Hubbard U."}, "values": {"volume_Å3_per_atom": 12.5, "density_g_per_cm3": 3.48, "formation_energy_eV_per_atom": -3.899, "cohesive_energy_eV_per_atom": 5.3, "band_gap_eV": 8.32, "least_direct_gap_eV": 8.36, "magnetic_order": "none"}, "structure": {"cell": {"a": 5.036, "c": 10.247}, "sites": [["Li", "2c", "1/3", "2/3", 0.25], ["Sr", "2b", 0, 0, 0], ["Al", "2d", "2/3", "1/3", 0.25], ["F", "12i", 0.0276, 0.3861, 0.6487]], "relaxed_in": "r²SCAN+rVV10", "starting_structure": "a calculated one from the Materials Project", "before_relaxation": {"space_group": "P-31c", "cell": {"a": 5.04, "c": 10.247}, "sites": [["Li", "2c", "1/3", "2/3", 0.25], ["Sr", "2b", 0, 0, 0], ["Al", "2d", "2/3", "1/3", 0.25], ["F", "12i", 0.0279, 0.3861, 0.649]]}}, "notes_on_the_results": {"notes": ["Relaxed LiSrAlF₆: space group P-31c, 18 atoms in the primitive cell, 12.50 Å³ per atom, 3.48 g/cm³", "Neighbours: Li has 6 F at 1.99 Å [LiF₆ octahedron, angles 76 to 95°]. Sr has 6 F at 2.42 Å [SrF₆ octahedron, angles 85 to 95°]. Al has 6 F at 1.81 Å [AlF₆ octahedron, angles 85 to 95°]. F has 1 Al at 1.81 Å, 1 Li at 1.99 Å and 1 Sr at 2.42 Å. The shortest Li–Al distance is 2.91 Å, Li–Sr 3.88 Å and Sr–Al 3.88 Å.", "Formation energy: −3.899 eV per atom, from bcc Li (space group Im-3m), fcc Sr (space group Fm-3m, ferromagnetic in r²SCAN+rVV10, unlike the real metal; the moments lower it by about 8 meV per atom), fcc Al (space group Fm-3m) and F₂ molecules.", "Magnetism: no moments survive from a start with parallel spins.", "Band gap (r²SCAN+rVV10): 8.32 eV, indirect, from a point near k = (0.22, 0.19, 0.39) to Γ. The least direct gap is 8.36 eV, at Γ. Here k is in the reciprocal axes of the conventional cell."]}, "run_times": {"this_calculation": ["r²SCAN+rVV10 single point (18 atoms, 48 k-points, spin-polarised): 31 s on 4 vCPUs (Intel Xeon).", "r²SCAN+rVV10 single point (18 atoms, 256 k-points): 5 s on 16 vCPUs (AMD EPYC).", "r²SCAN+rVV10 relaxation (18 atoms, 48 k-points, 6 steps): 15 s on 16 vCPUs (Intel Xeon).", "r²SCAN+rVV10 single point with band energies (18 atoms, 48 k-points, bands at 35 k-points): 10 s on 16 vCPUs (Intel Xeon).", "r²SCAN+rVV10 single point with band energies, 2 runs (18 atoms, 48 k-points): 25 s (bands at 21 k-points) and 27 s (bands at 24 k-points) on 4 vCPUs (Intel Xeon).", "Together these used 14 vCPU-minutes."]}}